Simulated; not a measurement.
{"formula": "SrAu2", "space_group": "Imma", "property": "relaxed structure and formation energy", "method": {"name": "r²SCAN", "program": "our DFT code", "known_error": "On alloys and other crystals with few anions or none in our tests, it missed measured formation enthalpies by 0.05 eV per atom and volumes by 1.5% on average."}, "notes": ["A learned potential took the relaxation's first steps, and DFT finished it. No distortion of lower symmetry was looked for, except any that an order of spins or orbitals brings, so the crystal may be unstable against one.", "The values with spin–orbit coupling rest on a further run, with no atom moved. All the others leave it out. In our tests on six compounds, our DFT code and VASP differed by 0.01 eV per atom on average in the coupling's effect on the formation energy.", "The hull is built from a list of measured and predicted phases of these elements, in the same method. Most of those were relaxed by a learned potential and then loosely by DFT, which in a few left the potential's cell as it was.", "In our tests the cohesive energies of 22 transition metals missed by 0.4 eV per atom on average, and a compound carries its elements' errors in proportion.", "The states at the Fermi level are averaged over about 0.1 eV.", "The formation energy is relative to fcc Sr (ferromagnetic in r²SCAN, unlike the real metal; the moments lower it by about 8 meV per atom) and fcc Au."], "values": {"formation_energy_eV_per_atom": -0.793, "energy_above_hull_meV_per_atom": 0, "cohesive_energy_eV_per_atom": 3.67, "band_gap_eV": 0.0, "states_at_fermi_level_per_eV_per_atom": 0.28, "unenhanced_sommerfeld_coefficient_mJ_per_K2_per_mol_of_atoms": 0.66, "density_g_per_cm3": 10.78, "volume_Å3_per_atom": 24.72, "magnetic_order": "none", "formation_energy_with_spin_orbit_eV_per_atom": -0.783, "band_gap_with_spin_orbit_eV": 0.0, "states_at_fermi_level_with_spin_orbit_per_eV_per_atom": 0.29, "dimensions_of_bonding": 3, "is_polar": false, "nearest_neighbours_Å": {"Au–Au": 2.77, "Sr–Au": 3.3}, "neighbours": {"Sr": "12 Au at 3.30 to 3.45 Å and 2 Sr at 3.82 Å", "Au": "4 Au (3 at 2.77 and 1 at 3.15 Å) and 6 Sr at 3.30 to 3.45 Å"}, "lowest_mixture_of_other_formulas": [{"formula": "Sr3Au5", "space_group": "Cmcm", "share_of_atoms": 0.593, "formation_energy_eV_per_atom": -0.797, "structure_is_by_analogy": true}, {"formula": "Sr3Au8", "space_group": "Immm", "share_of_atoms": 0.407, "formation_energy_eV_per_atom": -0.647, "structure_is_from": "Alexandria"}], "energy_above_that_mixture_meV_per_atom": -57}, "measured": ["Measured at an unlisted temperature: a = 4.700 Å, b = 7.489 Å and c = 8.234 Å (Atti della Accademia Nazionale dei Lincei, Classe di Scienze Fisiche, Matematiche e Naturali, Rendiconti, Serie 8 48, 235, 1970; COD 1510467). The relaxed volume is 2.3% larger. In the measured cell, the relaxed fractional coordinates put every atom within 0.15 Å of its measured place.", "Measured: volume 24.15 Å³/atom (diffraction)."], "structure": {"cell": {"a": 4.76, "b": 7.555, "c": 8.248}, "sites": [["Sr", "4e", 0, 0.25, 0.0363], ["Au", "8h", 0, 0.0416, 0.6638]], "relaxed_in": "r²SCAN", "before_relaxation": {"source": "a measured one from the Crystallography Open Database", "space_group": "Imma", "cell": {"a": 4.7, "b": 7.489, "c": 8.234}, "sites": [["Sr", "4e", 0, 0.25, 0.05], ["Au", "8h", 0, 0.06, 0.66]]}}, "notes_on_the_results": {"notes": ["Another structure of this formula, one built by analogy with a form of BaAu₂, in space group P6/mmm, lies 3 meV per atom above the crystal, which counts as a tie, and its volume is about 3% larger.", "The relaxed crystal is itself among the listed phases, one from the Materials Project, and the Materials Project or the COD lists a sample in its space group.", "No lower state came from starting with parallel spins.", "Its electrons could fill whole bands, but these overlap the next by at least 1.68 eV."]}, "run_times": {"relaxation_and_ground_state": ["Our DFT code, r²SCAN single point, 5 runs (6 atoms): from 4 s (256 k-points, light settings) to 55 s (256 k-points, spin-polarised, light settings) on 4 vCPUs, summing to 1.8 min.", "Our DFT code, r²SCAN relaxation (6 atoms, 288 k-points, 5 steps): 46 s on 4 vCPUs (Intel Xeon).", "Our DFT code, r²SCAN single point with band energies (6 atoms, 320 k-points, bands at 231 k-points): 13 s on 16 vCPUs (AMD EPYC).", "Our DFT code, r²SCAN single point with density of states (6 atoms, 144 k-points, 1,152-point k-mesh for the density of states): 27 s on 4 vCPUs (Intel Xeon).", "Our DFT code, r²SCAN+SOC single point with density of states (6 atoms, 144 k-points, 1,152-point k-mesh for the density of states): 33 s on 16 vCPUs (AMD EPYC).", "Together these used 24 vCPU-minutes."]}}